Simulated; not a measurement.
{"formula": "Cs5Br4F", "space_group": "I4", "property": "Bader charges", "method": {"name": "r²SCAN+rVV10, with Bader's analysis of the density", "program": "our DFT code", "known_error": "In our tests on over 100 crystals, our DFT code's and VASP's mean charges of an element differed by 0.01 e in the median, and by about 0.3 e at most, in perchlorates, where our DFT code's match a calculation with all the electrons."}, "notes": ["A Bader charge is not an oxidation state: in a salt it's usually smaller, and in an alloy it also counts how the atoms share the space.", "Our own script averages the atoms' charges, and gives any maximum of the density on a bond between two like atoms of a non-metal or metalloid to those atoms.", "The remaining notes are on the crystal's structure and ground state.", "The gap of a halide in r²SCAN+rVV10 is typically 25 to 35% too narrow, by our tests."], "values": {"mean_charges_e": {"Cs": 0.84, "Br": -0.83, "F": -0.89}, "mean_basin_volumes_Å3": {"Cs": 40.0, "Br": 47.5, "F": 21.2}}, "structure": {"cell": {"a": 10.933, "c": 7.131}, "sites": [["Cs", "2a", 0, 0, 0], ["Cs", "8c", 0.0901, 0.2648, 0.4429], ["Br", "8c", 0.0859, 0.3042, 0.9402], ["F", "2a", 0, 0, 0.4032]], "relaxed_in": "r²SCAN+rVV10", "starting_structure": "a calculated one from the Alexandria database"}, "ground_state": {"method": "r²SCAN+rVV10", "program": "our DFT code", "energy_above_hull_meV_per_atom": 69, "magnetic_order": "none"}, "notes_on_the_results": {"notes": ["The basins leave out 4% of the cell, where the density is under 0.001 electrons per bohr³."]}, "run_times": {"this_property": ["Our DFT code, r²SCAN+rVV10 single point with Bader charges (10 atoms, 96 k-points): 68 s on 4 vCPUs (Intel Xeon)."]}}